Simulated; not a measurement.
{"formula": "ScZrCoZn", "space_group": "P4mm", "property": "magnetic ground state among collinear orders", "method": {"name": "r²SCAN", "program": "dft", "known_error": "On metals of V to Ni other than oxides and halides in our tests, it told rightly whether a magnet has a net moment or is an antiferromagnet in 82 of 96, made strong magnets' net moments 14% too large on average, and gave moments to 13 of 22 that have no magnetic order. Its competing phases and elements may have used any of our builds. Put on one zero, their energies agreed within 0.13 meV per atom in nine of ten, but about one magnetic run in fifty ended in another state."}, "notes": ["The moments are spins alone, and a site's is that within a sphere whose radius is about 0.4 of its atom's shortest bond.", "r²SCAN puts the magnetic metals Cr, Fe and Co too low in energy beside many of their compounds, so one that has been made can seem unstable, most of all where that element is among its competing phases.", "Plain r²SCAN's moments in the antiferromagnetic metals that we tested were about right where the measured ones are large, but 1 to 2 μB too high where those are about 2 μB or less. Plain r²SCAN also gives moments, small or large, to many metals that have no magnetic order."], "caution": "Some of these results are doubtful; see the notes after them.", "values": {"magnetic_order": "antiferromagnetic", "kind_of_order_is_decided_in_this_method": true, "net_moment_μB_per_formula_unit": 0.0, "site_moments_μB": {"Sc": [0.14, -0.14], "Zr": [0.04, -0.04], "Co": [1.48, -1.48]}, "list_of_orders": [{"order": "the ground state's order (spins opposed in none of the Co–Co pairs at 3.24 Å, none at 4.59 Å and all at 6.59 Å)", "energy_meV_per_magnetic_atom": -22}, {"order": "parallel spins", "energy_meV_per_magnetic_atom": 0}, {"order": "spins opposed in half of the Co–Co pairs at 3.24 Å, all at 4.59 Å and all at 6.59 Å", "energy_meV_per_magnetic_atom": 61}, {"order": "spins opposed in half of the Co–Co pairs at 3.24 Å, all at 4.59 Å and none at 6.59 Å", "energy_meV_per_magnetic_atom": 77}, {"order": "spins opposed in all of the Co–Co pairs at 3.24 Å, none at 4.59 Å and all at 6.59 Å", "energy_meV_per_magnetic_atom": 133}]}, "structure": {"cell": {"a": 3.229, "c": 6.651}, "sites": [["Sc", "1a", 0, 0, 0], ["Zr", "1a", 0, 0, 0.4708], ["Co", "1b", 0.5, 0.5, 0.2406], ["Zn", "1b", 0.5, 0.5, 0.7376]], "relaxed_in": "r²SCAN", "starting_structure": "a calculated one from the Alexandria database"}, "ground_state": {"method": "r²SCAN", "program": "dft", "energy_above_hull_meV_per_atom": 22}, "notes_on_the_results": {"notes": ["By their coarse meshes of k-points, the list's energies can be several meV off.", "Spins are parallel out to 6.46 Å, and opposed in all of the Co–Co pairs at 6.65 Å and in none at 7.22 Å. The spins form alternating (001) layers, 6.7 Å apart.", "This is the lowest state found from eight collinear starts. The list's distances and energies, per Co, are from rougher runs with fewer k-points, on the structure relaxed from parallel spins. With the two compared states relaxed and with the full k-points, this state lies 19.0 meV per Co below parallel spins. The list leaves out further states, from +109 up."]}}